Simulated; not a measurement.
{"formula": "InP0.622Sb0.378", "space_group": "F-43m", "property": "random alloy", "of": {"alloy": "InP1-xSbx", "x": 0.378}, "method": {"name": "r²SCAN+rVV10 on a special quasirandom cell of 90 atoms, at 0 K and without the entropy of mixing; the gap is HSE06's without spin–orbit coupling, self-consistent on one k-point, plus what a dense mesh adds in the end members, and with degenerate band edges averaged", "program": "The DFT code, and icet 4.0 for the arrangement", "known_error": "In our tests on 14 alloys of tetrahedral semiconductors, the gap (with spin–orbit coupling, where that was calculated) was on average 0.2 eV narrower than the measured one (mostly at low temperature); and outside the nitrides the bowing was on average 0.1 eV off, and usually too small."}, "notes": ["The distances are means over each shared site's 4 nearest atoms.", "Our list of phases has no other structure of this formula, so none was compared."], "caution": "Some of these results are doubtful; see the notes after them.", "values": {"band_gap_eV": 0.71, "band_gap_with_spin_orbit_eV": 0.58, "gap_type": "direct", "valence_top_at": "Γ", "conduction_bottom_at": "Γ", "bowing_at_this_x_eV": 1.32, "bowing_with_spin_orbit_eV": 1.41, "end_members_gaps_in_this_structure_eV": {"InP": 1.42, "InSb": 0.37}, "mixing_energy_meV_per_atom": 36.2, "interaction_parameter_eV_per_shared_site": 0.308, "formation_energy_eV_per_atom": -0.259, "density_g_per_cm3": 5.22, "volume_Å3_per_atom": 28.64, "volume_above_vegards_law_percent": -0.4, "mean_nearest_neighbour_distances_Å": {"In–P": 2.58, "In–Sb": 2.78}}, "structure": {"cell": {"a": 6.119}, "sites": [["In", "4a", 0, 0, 0], [{"P": 0.622, "Sb": 0.378}, "4c", 0.25, 0.25, 0.25]], "relaxed_in": "r²SCAN+rVV10", "starting_structure": "one between the relaxed InP and InSb, both begun in the structure of InP, which is a measured one from the Crystallography Open Database"}, "ground_state": {"method": "r²SCAN+rVV10", "program": "dft", "energy_above_hull_meV_per_atom": 36}, "notes_on_the_results": {"notes": ["The valence top is the mean of levels that lie up to 0.24 eV apart in this cell.", "The gap with spin–orbit coupling is HSE06's, less the 0.13 eV that the coupling takes from r²SCAN+rVV10's gap in this cell.", "The structure is the supercell's average, in InP's symmetry, and the atoms lie up to 0.35 Å from its sites. A learned potential took the relaxation's first steps, and DFT finished it.", "The formation energy is relative to fcc In, black P (measured enthalpies start from red P or else from white P, which lies higher) and rhombohedral Sb."]}, "run_times": {"this_property": ["r²SCAN+rVV10 single point, 8 runs (2 atoms): from 2 s (9×9×9 k-mesh) to 20 s (360 k-points) on 4 vCPUs, summing to 50 s.", "r²SCAN+rVV10 relaxation, 2 runs (2 atoms, 4 steps): 5 s (6×6×6 k-mesh) and 20 s (11×11×11 k-mesh) on 4 vCPUs.", "r²SCAN+rVV10 relaxation (90 atoms, 2×2×2 k-mesh, 4 steps): 12 min on 16 vCPUs (AMD EPYC).", "r²SCAN+rVV10 single point with band energies, 7 runs (2 atoms): from 2 s (6×6×6 k-mesh, bands at 45 k-points) to 9 s (45 k-points, bands at 3 k-points) on 4 vCPUs, summing to 31 s.", "r²SCAN+rVV10 single point with band energies (90 atoms, 1 k-point, bands at 5 k-points): 3.6 min on 16 vCPUs (AMD EPYC).", "The learned potential PET-MAD, first guess at the structure, which DFT may not use (2 atoms): 13 s on 4 vCPUs (AMD EPYC).", "The learned potential PET-MAD, relaxations of the shaken end members, with the choice of their supercell (90 atoms): 76 s on 4 vCPUs (AMD EPYC).", "HSE06 single point with band energies, 4 runs (2 atoms, bands at 3 k-points): from 11 s (7×7×7 k-mesh) to 64 s (45 k-points) on 16 vCPUs, summing to 1.8 min.", "icet and the learned potential PET-MAD, search for a special quasirandom structure, and its relaxation to start DFT from (90 atoms): 70 s on 4 vCPUs (AMD EPYC).", "r²SCAN+rVV10+SOC single point with band energies, 2 runs (2 atoms, 45 k-points, bands at 3 k-points): 5 to 26 s each on 4 vCPUs.", "r²SCAN+rVV10+SOC single point with band energies (90 atoms, 1 k-point, bands at 1 k-point): 19 min on 32 vCPUs (Intel Xeon).", "HSE06 single point with unfolded bands (90 atoms, 1 k-point, bands at 2 k-points): 13 min on 32 vCPUs (AMD EPYC).", "Together these used 22 vCPU-hours.", "Its runs, timed or not, include those on its pure end members."]}}